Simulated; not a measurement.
{"material": "amorphous Be₀.₅Lu₀.₅O₁.₀₇N₀.₁₂ on GaN", "family": "amorphous insulators on GaN and silicon carbide", "design": {"channel": "GaN", "host": "Lu", "guest": "Be", "share": 0.5, "nitrogen": 0.1}, "what": "one periodic stack of amorphous Be₀.₅Lu₀.₅O₁.₀₇N₀.₁₂ and GaN(0001), with two interfaces", "formula": "Be28Ga120Lu28H18N128O67", "method": "Quenched from the melt with the learned potential PET-MAD, and partly relaxed in r²SCAN with the channel's inner planes held. The barriers use this stack's line-up, HSE06 edges for the channel, and dielectric-dependent PBE0 edges for the vibrating glass. The channel is two mirrored halves, whose backs are capped with hydrogen and face each other across a gap.", "check_against_measurements": {"summary": "Barriers for holes were compared with 18 photoemission values from three groups, mostly of simple oxides on GaN. A change of insulator within one group's values was 0.63 eV off, against 1.03 eV for predicting no change, but among the metal oxides alone it was hardly better than predicting no change. Barriers for electrons failed the same check (1.6 eV off, no better than no change), and oxynitrides, the interface's own dipole and the other properties are unchecked.", "properties": {"barrier for holes": {"bar": "missed, with an error in a change of 0.63 eV, where 0.5 was allowed and predicting no change gives 1.03", "least_change_taken_as_resolved": "0.65 eV"}}, "failed": {"barrier for electrons": "an error in a change of 1.63 eV, against a bar of 0.50 and 1.60 for predicting no change"}}, "known_limit": "Against 12 measured cases on GaN and SiC, ten of this method's conduction edges were within about 0.8 eV, as often high as low. MgO's was about 3 eV too low, and that of an oxide of Al and Ti 1.5 eV too high. So a change in the barrier for electrons between insulators was no better than predicting none.", "caveats": ["By our own rule, a cell is partly crystallised if its cations' strongest Bragg peak is over half a perfect crystal's. Glassy ones have 0.15 to 0.4 of it, and some lie between.", "The hybrid's gaps of these glasses can miss those of real films by about 2 eV either way. Silica's is 9.9 eV against a measured 8.9 (Afanas'ev and Stesmans, 2000), and MgO's barriers on GaN are 2.3 eV for holes and 0.1 for electrons, against a measured 1.2 and 2.8 (Supardan and colleagues, 2019)."], "quench_ps": 13.8, "partly_crystallised": false, "strongest_bragg_peak_of_the_cations": 0.139, "barriers_ev": {"electrons": 1.631, "holes": 0.596}, "r2scan_gap_at_one_k_point_ev": 2.26, "largest_force_left_ev_angstrom": 0.055, "structure_from_learned_potential": {"lattice_angstrom": [[9.567, 5.524, 0.0], [-9.567, 5.524, 0.0], [0.0, 0.0, 44.727]], "sites_fractional": [["Ga", 0.0079, 0.506, 0.6248], ["Ga", 0.17, 0.8315, 0.628], ["Ga", 0.0053, 0.9962, 0.6289], ["Ga", 0.1661, 0.3286, 0.6289], ["Ga", 0.3355, 0.6652, 0.6269], ["Ga", 0.334, 0.1673, 0.6308], ["Ga", 0.5024, 0.5006, 0.6254], ["Ga", 0.6705, 0.8303, 0.6252], ["Ga", 0.5066, 0.9995, 0.6289], ["Ga", 0.6699, 0.3373, 0.6248], ["Ga", 0.8373, 0.6661, 0.6274], ["Ga", 0.8381, 0.1721, 0.6238], ["N", 0.1728, 0.6685, 0.6118], ["N", 0.3396, 0.0017, 0.6147], ["N", 0.1685, 0.1646, 0.6136], ["N", 0.3313, 0.4955, 0.6133], ["N", 0.5041, 0.8331, 0.6133], ["N", 0.5019, 0.3314, 0.6133], ["N", 0.6706, 0.6657, 0.6116], ["N", 0.8373, 0.0026, 0.6137], ["N", 0.6682, 0.1688, 0.6131], ["N", 0.8364, 0.5001, 0.6121], ["N", 0.0036, 0.8315, 0.6116], ["N", 0.0055, 0.3365, 0.6121], ["Ga", 0.1678, 0.6679, 0.5687], ["Ga", 0.3338, 0.0005, 0.5705], ["Ga", 0.167, 0.1661, 0.57], ["Ga", 0.3322, 0.4989, 0.5694], ["Ga", 0.5002, 0.8335, 0.5693], ["Ga", 0.4991, 0.3321, 0.5692], ["Ga", 0.6677, 0.6664, 0.5685], ["Ga", 0.8348, 0.9999, 0.5692], ["Ga", 0.6658, 0.1663, 0.5688], ["Ga", 0.8338, 0.5008, 0.5685], ["Ga", 0.0007, 0.8333, 0.5691], ["Ga", 0.002, 0.3343, 0.5686], ["N", 0.0, 0.5, 0.5549], ["N", 0.1667, 0.8333, 0.5549], ["N", 0.0, 0.0, 0.5549], ["N", 0.1667, 0.3333, 0.5549], ["N", 0.3333, 0.6667, 0.5549], ["N", 0.3333, 0.1667, 0.5549], ["N", 0.5, 0.5, 0.5549], ["N", 0.6667, 0.8333, 0.5549], ["N", 0.5, 0.0, 0.5549], ["N", 0.6667, 0.3333, 0.5549], ["N", 0.8333, 0.6667, 0.5549], ["N", 0.8333, 0.1667, 0.5549], ["Ga", 0.0, 0.5, 0.5112], ["Ga", 0.1667, 0.8333, 0.5112], ["Ga", 0.0, 0.0, 0.5112], ["Ga", 0.1667, 0.3333, 0.5112], ["Ga", 0.3333, 0.6667, 0.5112], ["Ga", 0.3333, 0.1667, 0.5112], ["Ga", 0.5, 0.5, 0.5112], ["Ga", 0.6667, 0.8333, 0.5112], ["Ga", 0.5, 0.0, 0.5112], ["Ga", 0.6667, 0.3333, 0.5112], ["Ga", 0.8333, 0.6667, 0.5112], ["Ga", 0.8333, 0.1667, 0.5112], ["N", 0.1667, 0.6667, 0.4969], ["N", 0.3333, 1.0, 0.4969], ["N", 0.1667, 0.1667, 0.4969], ["N", 0.3333, 0.5, 0.4969], ["N", 0.5, 0.8333, 0.4969], ["N", 0.5, 0.3333, 0.4969], ["N", 0.6667, 0.6667, 0.4969], ["N", 0.8333, 1.0, 0.4969], ["N", 0.6667, 0.1667, 0.4969], ["N", 0.8333, 0.5, 0.4969], ["N", 0.0, 0.8333, 0.4969], ["N", 1.0, 0.3333, 0.4969], ["Ga", 0.1667, 0.6667, 0.4531], ["Ga", 0.3333, 1.0, 0.4531], ["Ga", 0.1667, 0.1667, 0.4531], ["Ga", 0.3333, 0.5, 0.4531], ["Ga", 0.5, 0.8333, 0.4531], ["Ga", 0.5, 0.3333, 0.4531], ["Ga", 0.6667, 0.6667, 0.4531], ["Ga", 0.8333, 1.0, 0.4531], ["Ga", 0.6667, 0.1667, 0.4531], ["Ga", 0.8333, 0.5, 0.4531], ["Ga", 0.0, 0.8333, 0.4531], ["Ga", 1.0, 0.3333, 0.4531], ["N", 0.0, 0.5, 0.4388], ["N", 0.1667, 0.8333, 0.4388], ["N", 0.0, 0.0, 0.4388], ["N", 0.1667, 0.3333, 0.4388], ["N", 0.3333, 0.6667, 0.4388], ["N", 0.3333, 0.1667, 0.4388], ["N", 0.5, 0.5, 0.4388], ["N", 0.6667, 0.8333, 0.4388], ["N", 0.5, 0.0, 0.4388], ["N", 0.6667, 0.3333, 0.4388], ["N", 0.8333, 0.6667, 0.4388], ["N", 0.8333, 0.1667, 0.4388], ["Ga", 0.0, 0.5, 0.395], ["Ga", 0.1667, 0.8333, 0.395], ["Ga", 0.0, 0.0, 0.395], ["Ga", 0.1667, 0.3333, 0.395], ["Ga", 0.3333, 0.6667, 0.395], ["Ga", 0.3333, 0.1667, 0.395], ["Ga", 0.5, 0.5, 0.395], ["Ga", 0.6667, 0.8333, 0.395], ["Ga", 0.5, 0.0, 0.395], ["Ga", 0.6667, 0.3333, 0.395], ["Ga", 0.8333, 0.6667, 0.395], ["Ga", 0.8333, 0.1667, 0.395], ["N", 0.1667, 0.6667, 0.3807], ["N", 0.3333, 1.0, 0.3807], ["N", 0.1667, 0.1667, 0.3807], ["N", 0.3333, 0.5, 0.3807], ["N", 0.5, 0.8333, 0.3807], ["N", 0.5, 0.3333, 0.3807], ["N", 0.6667, 0.6667, 0.3807], ["N", 0.8333, 1.0, 0.3807], ["N", 0.6667, 0.1667, 0.3807], ["N", 0.8333, 0.5, 0.3807], ["N", 0.0, 0.8333, 0.3807], ["N", 1.0, 0.3333, 0.3807], ["H", 0.3333, 1.0, 0.3579], ["H", 0.1667, 0.1667, 0.3579], ["H", 0.3333, 0.5, 0.3579], ["H", 0.5, 0.8333, 0.3579], ["H", 0.6667, 0.6667, 0.3579], ["H", 0.6667, 0.1667, 0.3579], ["H", 0.8333, 0.5, 0.3579], ["H", 0.0, 0.8333, 0.3579], ["H", 1.0, 0.3333, 0.3579], ["Ga", 0.9963, 0.5039, 0.9989], ["Ga", 0.1575, 0.8342, 0.9992], ["Ga", 1.0, 0.9994, 0.0032], ["Ga", 0.1618, 0.3369, 0.999], ["Ga", 0.3302, 0.663, 0.9994], ["Ga", 0.325, 0.164, 0.9999], ["Ga", 0.4937, 0.4972, 0.001], ["Ga", 0.6601, 0.8287, 0.9997], ["Ga", 0.4913, 0.9965, 0.0004], ["Ga", 0.6712, 0.3314, 0.9994], ["Ga", 0.8246, 0.6642, 0.0016], ["Ga", 0.8293, 0.1642, 0.0002], ["N", 0.1653, 0.6699, 0.0131], ["N", 0.3253, 0.9986, 0.0146], ["N", 0.1655, 0.1728, 0.0144], ["N", 0.3278, 0.4984, 0.0152], ["N", 0.4952, 0.8319, 0.0136], ["N", 0.4994, 0.3292, 0.0122], ["N", 0.6583, 0.6639, 0.0155], ["N", 0.8293, 0.9973, 0.0141], ["N", 0.661, 0.1612, 0.0142], ["N", 0.8304, 0.4987, 0.0147], ["N", 0.9935, 0.8294, 0.0156], ["N", 0.9944, 0.3343, 0.0135], ["Ga", 0.1668, 0.6673, 0.0574], ["Ga", 0.3321, 0.9996, 0.0581], ["Ga", 0.1675, 0.1686, 0.0583], ["Ga", 0.3325, 0.4999, 0.0583], ["Ga", 0.4994, 0.8329, 0.0577], ["Ga", 0.5004, 0.3327, 0.0574], ["Ga", 0.6657, 0.6666, 0.0585], ["Ga", 0.8323, 0.9995, 0.0581], ["Ga", 0.666, 0.166, 0.058], ["Ga", 0.8334, 0.4996, 0.0581], ["Ga", 0.9997, 0.8323, 0.0587], ["Ga", 0.9997, 0.3338, 0.0575], ["N", 0.0, 0.5, 0.0724], ["N", 0.1667, 0.8333, 0.0724], ["N", 0.0, 0.0, 0.0724], ["N", 0.1667, 0.3333, 0.0724], ["N", 0.3333, 0.6667, 0.0724], ["N", 0.3333, 0.1667, 0.0724], ["N", 0.5, 0.5, 0.0724], ["N", 0.6667, 0.8333, 0.0724], ["N", 0.5, 0.0, 0.0724], ["N", 0.6667, 0.3333, 0.0724], ["N", 0.8333, 0.6667, 0.0724], ["N", 0.8333, 0.1667, 0.0724], ["Ga", 0.0, 0.5, 0.1161], ["Ga", 0.1667, 0.8333, 0.1161], ["Ga", 0.0, 0.0, 0.1161], ["Ga", 0.1667, 0.3333, 0.1161], ["Ga", 0.3333, 0.6667, 0.1161], ["Ga", 0.3333, 0.1667, 0.1161], ["Ga", 0.5, 0.5, 0.1161], ["Ga", 0.6667, 0.8333, 0.1161], ["Ga", 0.5, 0.0, 0.1161], ["Ga", 0.6667, 0.3333, 0.1161], ["Ga", 0.8333, 0.6667, 0.1161], ["Ga", 0.8333, 0.1667, 0.1161], ["N", 0.1667, 0.6667, 0.1304], ["N", 0.3333, 1.0, 0.1304], ["N", 0.1667, 0.1667, 0.1304], ["N", 0.3333, 0.5, 0.1304], ["N", 0.5, 0.8333, 0.1304], ["N", 0.5, 0.3333, 0.1304], ["N", 0.6667, 0.6667, 0.1304], ["N", 0.8333, 1.0, 0.1304], ["N", 0.6667, 0.1667, 0.1304], ["N", 0.8333, 0.5, 0.1304], ["N", 0.0, 0.8333, 0.1304], ["N", 1.0, 0.3333, 0.1304], ["Ga", 0.1667, 0.6667, 0.1742], ["Ga", 0.3333, 1.0, 0.1742], ["Ga", 0.1667, 0.1667, 0.1742], ["Ga", 0.3333, 0.5, 0.1742], ["Ga", 0.5, 0.8333, 0.1742], ["Ga", 0.5, 0.3333, 0.1742], ["Ga", 0.6667, 0.6667, 0.1742], ["Ga", 0.8333, 1.0, 0.1742], ["Ga", 0.6667, 0.1667, 0.1742], ["Ga", 0.8333, 0.5, 0.1742], ["Ga", 0.0, 0.8333, 0.1742], ["Ga", 1.0, 0.3333, 0.1742], ["N", 0.0, 0.5, 0.1885], ["N", 0.1667, 0.8333, 0.1885], ["N", 0.0, 0.0, 0.1885], ["N", 0.1667, 0.3333, 0.1885], ["N", 0.3333, 0.6667, 0.1885], ["N", 0.3333, 0.1667, 0.1885], ["N", 0.5, 0.5, 0.1885], ["N", 0.6667, 0.8333, 0.1885], ["N", 0.5, 0.0, 0.1885], ["N", 0.6667, 0.3333, 0.1885], ["N", 0.8333, 0.6667, 0.1885], ["N", 0.8333, 0.1667, 0.1885], ["Ga", 0.0, 0.5, 0.2323], ["Ga", 0.1667, 0.8333, 0.2323], ["Ga", 0.0, 0.0, 0.2323], ["Ga", 0.1667, 0.3333, 0.2323], ["Ga", 0.3333, 0.6667, 0.2323], ["Ga", 0.3333, 0.1667, 0.2323], ["Ga", 0.5, 0.5, 0.2323], ["Ga", 0.6667, 0.8333, 0.2323], ["Ga", 0.5, 0.0, 0.2323], ["Ga", 0.6667, 0.3333, 0.2323], ["Ga", 0.8333, 0.6667, 0.2323], ["Ga", 0.8333, 0.1667, 0.2323], ["N", 0.1667, 0.6667, 0.2466], ["N", 0.3333, 1.0, 0.2466], ["N", 0.1667, 0.1667, 0.2466], ["N", 0.3333, 0.5, 0.2466], ["N", 0.5, 0.8333, 0.2466], ["N", 0.5, 0.3333, 0.2466], ["N", 0.6667, 0.6667, 0.2466], ["N", 0.8333, 1.0, 0.2466], ["N", 0.6667, 0.1667, 0.2466], ["N", 0.8333, 0.5, 0.2466], ["N", 0.0, 0.8333, 0.2466], ["N", 1.0, 0.3333, 0.2466], ["H", 0.3333, 1.0, 0.2694], ["H", 0.1667, 0.1667, 0.2694], ["H", 0.3333, 0.5, 0.2694], ["H", 0.5, 0.8333, 0.2694], ["H", 0.6667, 0.6667, 0.2694], ["H", 0.6667, 0.1667, 0.2694], ["H", 0.8333, 0.5, 0.2694], ["H", 0.0, 0.8333, 0.2694], ["H", 1.0, 0.3333, 0.2694], ["Lu", 0.4694, 0.2535, 0.8372], ["Be", 0.4044, 0.6716, 0.7901], ["Lu", 0.5045, 0.929, 0.7494], ["O", 0.0058, 0.532, 0.8199], ["Lu", 0.8527, 0.9834, 0.9398], ["Lu", 0.5433, 0.0953, 0.8839], ["O", 0.837, 0.5374, 0.7222], ["Lu", 0.1117, 0.5916, 0.8754], ["Lu", 0.8271, 0.5587, 0.8374], ["O", 0.4659, 0.3674, 0.8763], ["O", 0.5329, 0.0036, 0.6708], ["O", 0.3518, 0.095, 0.8729], ["O", 0.7619, 0.2233, 0.9059], ["O", 0.7195, 0.3763, 0.6741], ["O", 0.1048, 0.4626, 0.9105], ["O", 0.3114, 0.329, 0.8279], ["Lu", 0.0455, 0.5498, 0.7713], ["Be", 0.6311, 0.4491, 0.8813], ["O", 0.1414, 0.8469, 0.9571], ["Be", 0.5508, 0.8593, 0.8863], ["O", 0.4648, 0.4929, 0.9605], ["Be", 0.8246, 0.5481, 0.6878], ["Lu", 0.585, 0.424, 0.7661], ["O", 0.5684, 0.7301, 0.8872], ["Lu", 0.9236, 0.6424, 0.9268], ["N", 0.3518, 0.2543, 0.7775], ["O", 0.3342, 0.6588, 0.6681], ["Be", 0.9774, 0.2303, 0.6823], ["O", 0.0086, 0.5225, 0.9574], ["Be", 0.0927, 0.458, 0.9447], ["O", 0.2328, 0.0297, 0.7287], ["Lu", 0.1472, 0.9147, 0.8671], ["O", 0.9893, 0.4934, 0.6668], ["O", 0.796, 0.6454, 0.9617], ["Be", 0.8151, 0.3459, 0.8801], ["Be", 0.7694, 0.2319, 0.9414], ["O", 0.0941, 0.1672, 0.7941], ["O", 0.1536, 0.2612, 0.8862], ["Be", 0.8089, 0.1272, 0.8818], ["O", 0.2194, 0.0243, 0.8183], ["O", 0.8569, 0.3382, 0.7728], ["O", 0.8835, 0.9373, 0.7631], ["Be", 0.3787, 0.1375, 0.7532], ["O", 0.8907, 0.0594, 0.8964], ["O", 0.4328, 0.8793, 0.8983], ["O", 0.8406, 0.7848, 0.9102], ["Be", 0.1829, 0.6126, 0.8232], ["N", 0.9863, 0.9519, 0.6704], ["O", 0.9466, 0.7801, 0.8417], ["Be", 0.8504, 0.3595, 0.669], ["O", 0.7463, 0.8433, 0.8174], ["O", 0.3483, 0.4751, 0.9114], ["Lu", 0.7121, 0.0002, 0.6933], ["O", 0.7794, 0.6378, 0.7696], ["Be", 0.6746, 0.9342, 0.8096], ["O", 0.511, 0.5041, 0.6659], ["Be", 0.2169, 0.8855, 0.7453], ["O", 0.4535, 0.9918, 0.9592], ["O", 0.6558, 0.386, 0.8081], ["Lu", 0.5163, 0.35, 0.6938], ["O", 0.1259, 0.0287, 0.9084], ["Lu", 0.2979, 0.8025, 0.9357], ["Lu", 0.7538, 0.2486, 0.8167], ["Be", 0.1669, 0.4159, 0.7295], ["O", 0.5988, 0.8175, 0.7263], ["O", 0.0502, 0.4527, 0.7278], ["O", 0.5041, 0.2053, 0.9219], ["Lu", 0.1712, 0.6416, 0.696], ["Lu", 0.3632, 0.917, 0.8123], ["O", 0.1306, 0.7589, 0.9019], ["Be", 0.1887, 0.3908, 0.9057], ["O", 0.172, 0.3807, 0.9579], ["O", 0.3129, 0.5456, 0.7257], ["O", 0.2237, 0.5134, 0.8466], ["O", 0.6659, 0.9925, 0.8698], ["Be", 0.8937, 0.6603, 0.7467], ["O", 0.2217, 0.7611, 0.842], ["Be", 0.2398, 0.1664, 0.8062], ["Lu", 0.4298, 0.5318, 0.8656], ["Lu", 0.0876, 0.2733, 0.8416], ["O", 0.2481, 0.6371, 0.7908], ["O", 0.672, 0.3294, 0.864], ["N", 0.5426, 0.247, 0.7355], ["Lu", 0.4912, 0.6458, 0.6937], ["O", 0.8995, 0.5148, 0.8816], ["Lu", 0.7833, 0.8241, 0.8669], ["Be", 0.3695, 0.3978, 0.7967], ["O", 0.5345, 0.0987, 0.83], ["Be", 0.6341, 0.3445, 0.9323], ["O", 0.8402, 0.2135, 0.6668], ["O", 0.7055, 0.0957, 0.7345], ["Be", 0.4103, 0.5196, 0.7465], ["N", 0.8501, 0.6817, 0.6699], ["O", 0.3554, 0.9862, 0.7686], ["O", 0.0235, 0.0073, 0.9625], ["Be", 0.2009, 0.2292, 0.7662], ["O", 0.8283, 0.1538, 0.9585], ["N", 0.4515, 0.5514, 0.782], ["Lu", 0.6354, 0.6452, 0.933], ["O", 0.8852, 0.2635, 0.8566], ["O", 0.3081, 0.8295, 0.7237], ["Be", 0.8287, 0.8163, 0.673], ["Be", 0.0423, 0.0919, 0.8879], ["O", 0.7068, 0.3159, 0.9583], ["O", 0.0582, 0.7409, 0.7532], ["Be", 0.1388, 0.9901, 0.9461], ["Lu", 0.1361, 0.123, 0.6989], ["O", 0.669, 0.5857, 0.8596], ["Lu", 0.3422, 0.9889, 0.6899], ["O", 0.3297, 0.6489, 0.9572], ["N", 0.16, 0.8143, 0.6702], ["O", 0.7807, 0.0862, 0.7998], ["Lu", 0.6779, 0.7609, 0.7699], ["O", 0.6804, 0.4794, 0.9151], ["O", 0.123, 0.2893, 0.6696], ["O", 0.3026, 0.1292, 0.957], ["O", 0.1485, 0.2724, 0.7396], ["O", 0.9297, 0.125, 0.708], ["Be", 0.3351, 0.5043, 0.9479], ["Be", 0.4287, 0.1081, 0.9485], ["Lu", 0.3241, 0.2293, 0.909], ["Lu", 0.9073, 0.1359, 0.7585], ["N", 0.3369, 0.1758, 0.6729], ["O", 0.6641, 0.8237, 0.9581], ["O", 0.5177, 0.5023, 0.7267], ["O", 0.6871, 0.8196, 0.6677], ["Lu", 0.9748, 0.9362, 0.8077], ["Be", 0.0154, 0.8163, 0.6734], ["O", 0.0193, 0.0441, 0.852], ["Lu", 0.7605, 0.3094, 0.7311], ["N", 0.5198, 0.8411, 0.7919]]}, "structure_after_r2scan": {"lattice_angstrom": [[9.567, 5.524, 0.0], [-9.567, 5.524, 0.0], [0.0, 0.0, 44.727]], "sites_fractional": [["Ga", 0.0036, 0.5072, 0.6256], ["Ga", 0.171, 0.8325, 0.6285], ["Ga", 0.0048, 0.9969, 0.6291], ["Ga", 0.1666, 0.3301, 0.6292], ["Ga", 0.3346, 0.6643, 0.6273], ["Ga", 0.3343, 0.1693, 0.6309], ["Ga", 0.5024, 0.5008, 0.6253], ["Ga", 0.6697, 0.8303, 0.6254], ["Ga", 0.508, 0.9998, 0.6289], ["Ga", 0.6666, 0.3351, 0.6256], ["Ga", 0.8368, 0.6663, 0.6272], ["Ga", 0.8375, 0.1719, 0.6238], ["N", 0.1708, 0.6672, 0.6125], ["N", 0.3405, 0.0023, 0.6148], ["N", 0.1677, 0.1658, 0.6138], ["N", 0.3315, 0.4961, 0.6132], ["N", 0.5029, 0.832, 0.6134], ["N", 0.5007, 0.332, 0.6128], ["N", 0.6706, 0.6666, 0.6115], ["N", 0.8368, 0.0028, 0.6137], ["N", 0.6684, 0.1683, 0.6127], ["N", 0.8341, 0.4995, 0.612], ["N", 0.0046, 0.8327, 0.6118], ["N", 0.005, 0.3392, 0.6128], ["Ga", 0.1674, 0.6676, 0.5691], ["Ga", 0.334, 0.0007, 0.5706], ["Ga", 0.1669, 0.1662, 0.5702], ["Ga", 0.3322, 0.4989, 0.5696], ["Ga", 0.5, 0.8333, 0.5694], ["Ga", 0.4991, 0.3322, 0.5693], ["Ga", 0.6677, 0.6665, 0.5686], ["Ga", 0.8348, 0.0, 0.5693], ["Ga", 0.6657, 0.1664, 0.5689], ["Ga", 0.8334, 0.5007, 0.5687], ["Ga", 0.0009, 0.8335, 0.5693], ["Ga", 0.0021, 0.335, 0.569], ["N", 0.0, 0.5, 0.5549], ["N", 0.1667, 0.8333, 0.5549], ["N", 0.0, 0.0, 0.5549], ["N", 0.1667, 0.3333, 0.5549], ["N", 0.3333, 0.6667, 0.5549], ["N", 0.3333, 0.1667, 0.5549], ["N", 0.5, 0.5, 0.5549], ["N", 0.6667, 0.8333, 0.5549], ["N", 0.5, 0.0, 0.5549], ["N", 0.6667, 0.3333, 0.5549], ["N", 0.8333, 0.6667, 0.5549], ["N", 0.8333, 0.1667, 0.5549], ["Ga", 0.0, 0.5, 0.5112], ["Ga", 0.1667, 0.8333, 0.5112], ["Ga", 0.0, 0.0, 0.5112], ["Ga", 0.1667, 0.3333, 0.5112], ["Ga", 0.3333, 0.6667, 0.5112], ["Ga", 0.3333, 0.1667, 0.5112], ["Ga", 0.5, 0.5, 0.5112], ["Ga", 0.6667, 0.8333, 0.5112], ["Ga", 0.5, 0.0, 0.5112], ["Ga", 0.6667, 0.3333, 0.5112], ["Ga", 0.8333, 0.6667, 0.5112], ["Ga", 0.8333, 0.1667, 0.5112], ["N", 0.1667, 0.6667, 0.4969], ["N", 0.3333, 1.0, 0.4969], ["N", 0.1667, 0.1667, 0.4969], ["N", 0.3333, 0.5, 0.4969], ["N", 0.5, 0.8333, 0.4969], ["N", 0.5, 0.3333, 0.4969], ["N", 0.6667, 0.6667, 0.4969], ["N", 0.8333, 1.0, 0.4969], ["N", 0.6667, 0.1667, 0.4969], ["N", 0.8333, 0.5, 0.4969], ["N", 0.0, 0.8333, 0.4969], ["N", 1.0, 0.3333, 0.4969], ["Ga", 0.1667, 0.6667, 0.4531], ["Ga", 0.3333, 1.0, 0.4531], ["Ga", 0.1667, 0.1667, 0.4531], ["Ga", 0.3333, 0.5, 0.4531], ["Ga", 0.5, 0.8333, 0.4531], ["Ga", 0.5, 0.3333, 0.4531], ["Ga", 0.6667, 0.6667, 0.4531], ["Ga", 0.8333, 1.0, 0.4531], ["Ga", 0.6667, 0.1667, 0.4531], ["Ga", 0.8333, 0.5, 0.4531], ["Ga", 0.0, 0.8333, 0.4531], ["Ga", 1.0, 0.3333, 0.4531], ["N", 0.0, 0.5, 0.4388], ["N", 0.1667, 0.8333, 0.4388], ["N", 0.0, 0.0, 0.4388], ["N", 0.1667, 0.3333, 0.4388], ["N", 0.3333, 0.6667, 0.4388], ["N", 0.3333, 0.1667, 0.4388], ["N", 0.5, 0.5, 0.4388], ["N", 0.6667, 0.8333, 0.4388], ["N", 0.5, 0.0, 0.4388], ["N", 0.6667, 0.3333, 0.4388], ["N", 0.8333, 0.6667, 0.4388], ["N", 0.8333, 0.1667, 0.4388], ["Ga", 0.0, 0.5, 0.395], ["Ga", 0.1667, 0.8333, 0.395], ["Ga", 0.0, 0.0, 0.395], ["Ga", 0.1667, 0.3333, 0.395], ["Ga", 0.3333, 0.6667, 0.395], ["Ga", 0.3333, 0.1667, 0.395], ["Ga", 0.5, 0.5, 0.395], ["Ga", 0.6667, 0.8333, 0.395], ["Ga", 0.5, 0.0, 0.395], ["Ga", 0.6667, 0.3333, 0.395], ["Ga", 0.8333, 0.6667, 0.395], ["Ga", 0.8333, 0.1667, 0.395], ["N", 0.1667, 0.6667, 0.3807], ["N", 0.3333, 1.0, 0.3807], ["N", 0.1667, 0.1667, 0.3807], ["N", 0.3333, 0.5, 0.3807], ["N", 0.5, 0.8333, 0.3807], ["N", 0.5, 0.3333, 0.3807], ["N", 0.6667, 0.6667, 0.3807], ["N", 0.8333, 1.0, 0.3807], ["N", 0.6667, 0.1667, 0.3807], ["N", 0.8333, 0.5, 0.3807], ["N", 0.0, 0.8333, 0.3807], ["N", 1.0, 0.3333, 0.3807], ["H", 0.3333, 1.0, 0.3579], ["H", 0.1667, 0.1667, 0.3579], ["H", 0.3333, 0.5, 0.3579], ["H", 0.5, 0.8333, 0.3579], ["H", 0.6667, 0.6667, 0.3579], ["H", 0.6667, 0.1667, 0.3579], ["H", 0.8333, 0.5, 0.3579], ["H", 0.0, 0.8333, 0.3579], ["H", 1.0, 0.3333, 0.3579], ["Ga", 0.9983, 0.5053, 0.9986], ["Ga", 0.1595, 0.8355, 0.9991], ["Ga", 0.0021, 0.0006, 0.0033], ["Ga", 0.1635, 0.3381, 0.999], ["Ga", 0.3325, 0.6644, 0.9997], ["Ga", 0.3273, 0.1654, 0.9999], ["Ga", 0.4959, 0.4983, 0.0017], ["Ga", 0.6621, 0.8293, 0.9996], ["Ga", 0.4929, 0.9974, 0.0005], ["Ga", 0.6738, 0.3327, 0.9995], ["Ga", 0.8261, 0.6651, 0.0012], ["Ga", 0.8304, 0.1641, 0.0001], ["N", 0.1672, 0.671, 0.0132], ["N", 0.3269, 0.9998, 0.0148], ["N", 0.1678, 0.1742, 0.0146], ["N", 0.3291, 0.4993, 0.0155], ["N", 0.4975, 0.8332, 0.0138], ["N", 0.5016, 0.33, 0.0125], ["N", 0.6606, 0.6651, 0.0157], ["N", 0.8311, 0.9978, 0.0142], ["N", 0.6628, 0.1622, 0.0143], ["N", 0.8329, 0.5003, 0.0147], ["N", 0.9953, 0.8303, 0.0156], ["N", 0.9958, 0.3352, 0.0134], ["Ga", 0.1668, 0.6675, 0.0572], ["Ga", 0.3321, 0.9996, 0.058], ["Ga", 0.1678, 0.169, 0.0582], ["Ga", 0.3324, 0.5, 0.0584], ["Ga", 0.4997, 0.8331, 0.0577], ["Ga", 0.5006, 0.3326, 0.0573], ["Ga", 0.6661, 0.6669, 0.0585], ["Ga", 0.8324, 0.9995, 0.058], ["Ga", 0.6661, 0.166, 0.0579], ["Ga", 0.8337, 0.4999, 0.058], ["Ga", 0.9997, 0.8322, 0.0585], ["Ga", 0.9998, 0.334, 0.0573], ["N", 0.0, 0.5, 0.0724], ["N", 0.1667, 0.8333, 0.0724], ["N", 0.0, 0.0, 0.0724], ["N", 0.1667, 0.3333, 0.0724], ["N", 0.3333, 0.6667, 0.0724], ["N", 0.3333, 0.1667, 0.0724], ["N", 0.5, 0.5, 0.0724], ["N", 0.6667, 0.8333, 0.0724], ["N", 0.5, 0.0, 0.0724], ["N", 0.6667, 0.3333, 0.0724], ["N", 0.8333, 0.6667, 0.0724], ["N", 0.8333, 0.1667, 0.0724], ["Ga", 0.0, 0.5, 0.1161], ["Ga", 0.1667, 0.8333, 0.1161], ["Ga", 0.0, 0.0, 0.1161], ["Ga", 0.1667, 0.3333, 0.1161], ["Ga", 0.3333, 0.6667, 0.1161], ["Ga", 0.3333, 0.1667, 0.1161], ["Ga", 0.5, 0.5, 0.1161], ["Ga", 0.6667, 0.8333, 0.1161], ["Ga", 0.5, 0.0, 0.1161], ["Ga", 0.6667, 0.3333, 0.1161], ["Ga", 0.8333, 0.6667, 0.1161], ["Ga", 0.8333, 0.1667, 0.1161], ["N", 0.1667, 0.6667, 0.1304], ["N", 0.3333, 1.0, 0.1304], ["N", 0.1667, 0.1667, 0.1304], ["N", 0.3333, 0.5, 0.1304], ["N", 0.5, 0.8333, 0.1304], ["N", 0.5, 0.3333, 0.1304], ["N", 0.6667, 0.6667, 0.1304], ["N", 0.8333, 1.0, 0.1304], ["N", 0.6667, 0.1667, 0.1304], ["N", 0.8333, 0.5, 0.1304], ["N", 0.0, 0.8333, 0.1304], ["N", 1.0, 0.3333, 0.1304], ["Ga", 0.1667, 0.6667, 0.1742], ["Ga", 0.3333, 1.0, 0.1742], ["Ga", 0.1667, 0.1667, 0.1742], ["Ga", 0.3333, 0.5, 0.1742], ["Ga", 0.5, 0.8333, 0.1742], ["Ga", 0.5, 0.3333, 0.1742], ["Ga", 0.6667, 0.6667, 0.1742], ["Ga", 0.8333, 1.0, 0.1742], ["Ga", 0.6667, 0.1667, 0.1742], ["Ga", 0.8333, 0.5, 0.1742], ["Ga", 0.0, 0.8333, 0.1742], ["Ga", 1.0, 0.3333, 0.1742], ["N", 0.0, 0.5, 0.1885], ["N", 0.1667, 0.8333, 0.1885], ["N", 0.0, 0.0, 0.1885], ["N", 0.1667, 0.3333, 0.1885], ["N", 0.3333, 0.6667, 0.1885], ["N", 0.3333, 0.1667, 0.1885], ["N", 0.5, 0.5, 0.1885], ["N", 0.6667, 0.8333, 0.1885], ["N", 0.5, 0.0, 0.1885], ["N", 0.6667, 0.3333, 0.1885], ["N", 0.8333, 0.6667, 0.1885], ["N", 0.8333, 0.1667, 0.1885], ["Ga", 0.0, 0.5, 0.2323], ["Ga", 0.1667, 0.8333, 0.2323], ["Ga", 0.0, 0.0, 0.2323], ["Ga", 0.1667, 0.3333, 0.2323], ["Ga", 0.3333, 0.6667, 0.2323], ["Ga", 0.3333, 0.1667, 0.2323], ["Ga", 0.5, 0.5, 0.2323], ["Ga", 0.6667, 0.8333, 0.2323], ["Ga", 0.5, 0.0, 0.2323], ["Ga", 0.6667, 0.3333, 0.2323], ["Ga", 0.8333, 0.6667, 0.2323], ["Ga", 0.8333, 0.1667, 0.2323], ["N", 0.1667, 0.6667, 0.2466], ["N", 0.3333, 1.0, 0.2466], ["N", 0.1667, 0.1667, 0.2466], ["N", 0.3333, 0.5, 0.2466], ["N", 0.5, 0.8333, 0.2466], ["N", 0.5, 0.3333, 0.2466], ["N", 0.6667, 0.6667, 0.2466], ["N", 0.8333, 1.0, 0.2466], ["N", 0.6667, 0.1667, 0.2466], ["N", 0.8333, 0.5, 0.2466], ["N", 0.0, 0.8333, 0.2466], ["N", 1.0, 0.3333, 0.2466], ["H", 0.3333, 1.0, 0.2694], ["H", 0.1667, 0.1667, 0.2694], ["H", 0.3333, 0.5, 0.2694], ["H", 0.5, 0.8333, 0.2694], ["H", 0.6667, 0.6667, 0.2694], ["H", 0.6667, 0.1667, 0.2694], ["H", 0.8333, 0.5, 0.2694], ["H", 0.0, 0.8333, 0.2694], ["H", 1.0, 0.3333, 0.2694], ["Lu", 0.4725, 0.2542, 0.8368], ["Be", 0.4084, 0.6717, 0.7902], ["Lu", 0.507, 0.928, 0.7496], ["O", 0.0096, 0.5325, 0.8201], ["Lu", 0.8565, 0.9797, 0.9393], ["Lu", 0.5505, 0.0978, 0.8838], ["O", 0.8454, 0.5334, 0.7198], ["Lu", 0.1138, 0.5956, 0.8744], ["Lu", 0.831, 0.5621, 0.8368], ["O", 0.4717, 0.3693, 0.876], ["O", 0.5365, 0.0015, 0.6705], ["O", 0.3582, 0.0974, 0.8735], ["O", 0.7683, 0.2312, 0.9065], ["O", 0.7009, 0.3548, 0.6693], ["O", 0.1238, 0.4788, 0.9105], ["O", 0.3175, 0.3336, 0.828], ["Lu", 0.0484, 0.55, 0.7712], ["Be", 0.636, 0.4501, 0.881], ["O", 0.1451, 0.8499, 0.9571], ["Be", 0.558, 0.8627, 0.887], ["O", 0.4686, 0.4958, 0.9616], ["Be", 0.8616, 0.5594, 0.6852], ["Lu", 0.5868, 0.4249, 0.7658], ["O", 0.5717, 0.7313, 0.8872], ["Lu", 0.9256, 0.6484, 0.926], ["N", 0.3566, 0.2562, 0.778], ["O", 0.3302, 0.6549, 0.6684], ["Be", 0.9806, 0.2337, 0.6829], ["O", 0.0132, 0.5264, 0.9572], ["Be", 0.1011, 0.4656, 0.9445], ["O", 0.2367, 0.0332, 0.7289], ["Lu", 0.1518, 0.9218, 0.8671], ["O", 0.9672, 0.4991, 0.6688], ["O", 0.7981, 0.6469, 0.9615], ["Be", 0.8188, 0.3507, 0.8801], ["Be", 0.7753, 0.2342, 0.9418], ["O", 0.1001, 0.1755, 0.7946], ["O", 0.1655, 0.2706, 0.886], ["Be", 0.8194, 0.137, 0.8832], ["O", 0.2268, 0.0329, 0.8193], ["O", 0.8644, 0.3347, 0.773], ["O", 0.8903, 0.9421, 0.7639], ["Be", 0.3816, 0.1386, 0.7531], ["O", 0.9065, 0.0797, 0.8985], ["O", 0.4402, 0.8829, 0.899], ["O", 0.8419, 0.7898, 0.9104], ["Be", 0.1888, 0.6142, 0.8228], ["N", 0.9865, 0.9536, 0.6707], ["O", 0.9513, 0.7839, 0.8413], ["Be", 0.8374, 0.351, 0.6682], ["O", 0.7499, 0.8439, 0.8172], ["O", 0.361, 0.4798, 0.9123], ["Lu", 0.7163, 0.0003, 0.6939], ["O", 0.7838, 0.6374, 0.7666], ["Be", 0.6788, 0.9344, 0.8092], ["O", 0.5113, 0.5048, 0.6657], ["Be", 0.2215, 0.888, 0.7448], ["O", 0.454, 0.9914, 0.9596], ["O", 0.6625, 0.3888, 0.8076], ["Lu", 0.5227, 0.353, 0.6933], ["O", 0.1306, 0.0331, 0.9088], ["Lu", 0.2998, 0.8025, 0.9352], ["Lu", 0.7607, 0.2507, 0.8172], ["Be", 0.1729, 0.419, 0.7296], ["O", 0.6043, 0.8178, 0.7264], ["O", 0.0545, 0.4527, 0.7279], ["O", 0.51, 0.2065, 0.9223], ["Lu", 0.1749, 0.6456, 0.6977], ["Lu", 0.3702, 0.9209, 0.8125], ["O", 0.1344, 0.7639, 0.9013], ["Be", 0.2017, 0.4004, 0.9055], ["O", 0.176, 0.3845, 0.9582], ["O", 0.3169, 0.5518, 0.7265], ["O", 0.2291, 0.5167, 0.8466], ["O", 0.678, 0.9957, 0.8717], ["Be", 0.898, 0.6574, 0.7438], ["O", 0.227, 0.7631, 0.8412], ["Be", 0.2453, 0.1729, 0.8065], ["Lu", 0.4344, 0.5328, 0.8651], ["Lu", 0.0934, 0.2783, 0.8418], ["O", 0.2503, 0.633, 0.7903], ["O", 0.6769, 0.3323, 0.8639], ["N", 0.5463, 0.2471, 0.7356], ["Lu", 0.4926, 0.646, 0.6938], ["O", 0.9027, 0.5192, 0.8817], ["Lu", 0.7855, 0.8265, 0.8664], ["Be", 0.3744, 0.401, 0.7967], ["O", 0.5417, 0.0999, 0.8309], ["Be", 0.6406, 0.3457, 0.9321], ["O", 0.8443, 0.2153, 0.6669], ["O", 0.7082, 0.094, 0.7353], ["Be", 0.4156, 0.5242, 0.7466], ["N", 0.8541, 0.6842, 0.6696], ["O", 0.3565, 0.9859, 0.7687], ["O", 0.0277, 0.01, 0.9629], ["Be", 0.2075, 0.2333, 0.7663], ["O", 0.8273, 0.1495, 0.9588], ["N", 0.4582, 0.5541, 0.7821], ["Lu", 0.6313, 0.6426, 0.932], ["O", 0.8919, 0.2698, 0.8573], ["O", 0.3126, 0.8327, 0.7235], ["Be", 0.8293, 0.8155, 0.6728], ["Be", 0.0503, 0.1013, 0.8884], ["O", 0.7112, 0.3172, 0.9588], ["O", 0.0627, 0.7382, 0.7508], ["Be", 0.1432, 0.9938, 0.9461], ["Lu", 0.1401, 0.1258, 0.6989], ["O", 0.6754, 0.5892, 0.86], ["Lu", 0.3474, 0.9931, 0.6897], ["O", 0.3332, 0.651, 0.9578], ["N", 0.1617, 0.8167, 0.6707], ["O", 0.7857, 0.087, 0.8006], ["Lu", 0.6857, 0.7633, 0.7692], ["O", 0.6836, 0.4806, 0.9152], ["O", 0.126, 0.2949, 0.67], ["O", 0.308, 0.1325, 0.9574], ["O", 0.1556, 0.2761, 0.7397], ["O", 0.9337, 0.1292, 0.7085], ["Be", 0.3395, 0.5063, 0.9487], ["Be", 0.4335, 0.1102, 0.9488], ["Lu", 0.331, 0.2321, 0.9089], ["Lu", 0.9136, 0.1407, 0.759], ["N", 0.3387, 0.1777, 0.673], ["O", 0.6669, 0.8219, 0.9584], ["O", 0.5185, 0.503, 0.7263], ["O", 0.6883, 0.8195, 0.6677], ["Lu", 0.9808, 0.9436, 0.8083], ["Be", 0.0183, 0.8208, 0.6726], ["O", 0.0226, 0.0477, 0.8532], ["Lu", 0.7636, 0.3076, 0.7317], ["N", 0.5223, 0.8427, 0.7924]]}, "definitions": "The barrier for holes is the channel's valence edge less the insulator's, and that for electrons is the insulator's conduction edge less the channel's. By our own rule, the glass's valence edge passes over one filled level for every 20 anions, which in oxides usually puts it 0.2 to 0.7 eV under the highest, and with nitrogen can put it further. Its conduction edge passes over up to as many empty levels that are spread over fewer than ten atoms.", "run_times": ["r²SCAN and HSE06 on the channel's crystal (4 atoms): 11 s on 16 vCPUs (Intel Xeon).", "melt, quench and vibrations of the glass with PET-MAD, 6 runs (118 atoms): 2,245 to 2,839 s each on 4 vCPUs (AMD EPYC).", "r²SCAN relaxation of the glass in the DFT code, 6 runs (118 atoms): 145 to 430 s each on 16 vCPUs (AMD EPYC, Intel Xeon).", "levels of the glass in the DFT code, once with HSE06 and twice with dielectric-dependent PBE0, 6 runs (118 atoms): 361 to 1,123 s each on 16 vCPUs (AMD EPYC, Intel Xeon).", "melt and quench of the insulator on the channel with PET-MAD, 10 runs (299 atoms): 792 to 2,206 s each on 16 vCPUs (AMD EPYC, Intel Xeon).", "r²SCAN relaxation of the stack in the DFT code, 10 runs (389 atoms): 479 to 1,383 s each on 16 vCPUs (AMD EPYC, Intel Xeon)."]}